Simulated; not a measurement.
{"formula": "Cs2SrPu3O12", "space_group": "P-1", "property": "magnetic ground state among collinear orders", "method": {"name": "r²SCAN+U (U = 1 eV on Pu)", "program": "dft", "known_error": "Our tests don't give its error for the magnetic order of a compound of Np or Pu, and it can choose the wrong order, or give one to a crystal that really has none."}, "notes": ["The moments are spins alone, and a site's is that within a sphere whose radius is about 0.4 of its atom's shortest bond.", "A label such as Pu1 counts that element's sites, in the structure's order.", "The values with spin–orbit coupling rest on a further run, with no atom moved and the spins started along c. All the others leave it out. A small change in an actinide's spin doesn't show that the coupling matters little.", "The moments on plutonium are the spins alone, without the orbital moment, which opposes the spin and is usually as large or larger. The real moments on plutonium, and their order, may be quite different, or they may vanish.", "With spin–orbit coupling a gap in r²SCAN+U is usually too narrow, so it needn't be nearer the real one than the gap without."], "caution": "Some of these results are doubtful; see the notes after them.", "values": {"magnetic_order": "ferrimagnetic", "kind_of_order_is_decided_in_this_method": true, "net_moment_μB_per_formula_unit": 2.0, "magnetisation_T": 0.074, "site_moments_μB": {"Pu1": 1.13, "Pu2": -1.08, "Pu3": 1.66, "O4": 0.06, "O5": -0.1, "O6": -0.09, "O2": -0.06, "O3": 0.05}, "with_spin_orbit": {"sizes_of_spin_moments_μB": {"Pu": {"from": 0.98, "to": 1.54}}, "net_spin_moment_μB_per_formula_unit": 1.91}, "without_it_on_the_same_k_points": {"sizes_of_spin_moments_μB": {"Pu": {"from": 1.08, "to": 1.66}}, "net_spin_moment_μB_per_formula_unit": 2.0}, "list_of_orders": [{"order": "the ground state's order (spins opposed in half of the Pu–Pu pairs at 3.95 Å, all at 3.98 Å, half at 6.16 Å, all at 6.29 Å, all at 6.82 Å and half at 6.87 Å)", "energy_meV_per_magnetic_atom": -4.3}, {"order": "spins opposed in half of the Pu–Pu pairs at 3.95 Å, all at 3.98 Å, half at 6.16 Å, none at 6.29 Å, none at 6.82 Å and half at 6.87 Å", "energy_meV_per_magnetic_atom": -3.5}, {"order": "spins opposed in half of the Pu–Pu pairs at 3.95 Å, all at 3.98 Å, half at 6.16 Å, all at 6.29 Å, none at 6.82 Å and half at 6.87 Å", "energy_meV_per_magnetic_atom": -3.5}, {"order": "spins opposed in none of the Pu–Pu pairs at 3.95 Å, none at 3.98 Å, all at 6.16 Å, all at 6.29 Å, none at 6.82 Å and none at 6.87 Å", "energy_meV_per_magnetic_atom": -0.3}, {"order": "parallel spins", "energy_meV_per_magnetic_atom": 0}, {"order": "spins opposed in all of the Pu–Pu pairs at 3.95 Å, none at 3.98 Å, all at 6.16 Å, none at 6.29 Å, none at 6.82 Å and all at 6.87 Å", "energy_meV_per_magnetic_atom": 0.4}]}, "structure": {"cell": {"a": 7.19, "b": 7.43, "c": 7.453, "alpha": 64.59, "beta": 65.3, "gamma": 65.44}, "sites": [["Cs", "2i", 0.3592, 0.3936, 0.3976], ["Sr", "1a", 0, 0, 0], ["Pu", "1b", 0, 0, 0.5], ["Pu", "1c", 0, 0.5, 0], ["Pu", "1d", 0.5, 0, 0], ["O", "2i", 0.0049, 0.69, 0.6859], ["O", "2i", 0.1907, 0.9896, 0.6089], ["O", "2i", 0.1954, 0.6049, 0.9877], ["O", "2i", 0.2277, 0.2619, 0.8886], ["O", "2i", 0.2362, 0.886, 0.2595], ["O", "2i", 0.4663, 0.8764, 0.8624]], "relaxed_in": "r²SCAN+U (U = 1 eV on Pu)", "starting_structure": "a calculated one from the Alexandria database"}, "ground_state": {"method": "r²SCAN+U", "program": "dft", "energy_above_hull_meV_per_atom": 6}, "notes_on_the_results": {"notes": ["By their coarse meshes of k-points, the list's energies can be several meV off.", "The crystal's relaxation moved far from the starting structure.", "The crystal's relaxation began in space group R-3m with 18 atoms in the primitive cell, and didn't keep that symmetry.", "Spins are opposed in all of the Pu2–Pu3 pairs at 3.95 Å and in all of the Pu1–Pu2 pairs at 3.98 Å.", "This is the lowest state found from 34 collinear starts. The list's distances and energies, per Pu, are from rougher runs with fewer k-points, on one structure close to the final one. With the two compared states relaxed and with the full k-points, this state lies 7.7 meV per Pu below parallel spins. The list leaves out further states, from +0.7 up.", "The electrons with a U may settle in several states, and this is the lowest that a search found in this cell. The orbitals with a U have less symmetry than the starting structure, and the atoms were free to follow. An order of f orbitals can distort a crystal far more here than it really does."]}}